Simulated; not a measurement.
{"formula": "Sr4Nb2O9", "space_group": "P6_3/m", "property": "point defect", "of": {"defect": "Sr on Nb's site"}, "method": {"name": "r²SCAN supercell at one k-point, searched from several starting structures in PBEsol, corrected for its size, and set against HSE06's band edges", "program": "VASP 6.6.1, with our DFT code for the band edges and the permittivity, and pydefect 0.10.1 for the correction", "known_error": "This sort of defect wasn't checked systematically, but donors' levels deeper than 0.1 eV were 0.4 eV from measured ones on average, and anion vacancies' 0.6 eV; formation energies were 0.5 eV off for Schottky and Frenkel pairs, nearly all in halides, and a like calculation of neutral oxygen vacancies was 0.8 eV off."}, "notes": ["The remaining notes are on the crystal's structure and ground state.", "In a wide-gap oxide of Ti, V, Nb, Ta, Mo or W, the gap in r²SCAN is typically 0 to 15% below the measured edge of absorption, by our tests."], "caution": "Some of these results are doubtful; see the notes after them.", "values": {"stable_charges": null, "transition_levels": null}, "structure": {"cell": {"a": 5.883, "c": 15.692}, "sites": [["Sr", "2a", 0, 0, 0.25], ["Sr", "2b", 0, 0, 0], ["Sr", "4f", "1/3", "2/3", 0.1389], ["Nb", "4f", "1/3", "2/3", 0.6542], ["O", "6h", 0.448, 0.0374, 0.25], ["O", "12i", 0.0826, 0.3501, 0.6032]], "relaxed_in": "r²SCAN", "starting_structure": "a calculated one from the Materials Project"}, "ground_state": {"method": "r²SCAN", "program": "our DFT code", "energy_above_hull_meV_per_atom": 0, "magnetic_order": "none"}, "notes_on_the_results": {"notes": ["Charges from +3 to −3 were calculated, in a supercell of 90 atoms whose images lie 10.2 Å apart. There, at one mean-value k-point, away from Γ, VASP relaxed 26 defect structures with PBEsol, and then, with r²SCAN, the best at each charge that the defect held. A relaxation stops, often at its first step in the second functional, once it is predicted to gain under 4 meV more in the first or 8 meV in the second, and that gain is counted. One that runs out of steps may have up to 50 meV left. The size correction (after Kumagai and Oba) uses a static permittivity of 16.5 to 19.6 by axis. Of two sites it is on the one that is lowest at a charge of −3, by 0.02 eV in PBEsol. Its other charges were started only there, and on another site its levels may differ.", "The band edges are HSE06's, by our DFT code, 5.4 eV apart. Aligned by the mean electrostatic potential, HSE06's valence-band top lies 0.75 eV below r²SCAN's, and its conduction-band bottom 0.36 eV above r²SCAN's, whose gap is 4.30 eV with the supercell's settings. Unless it is said below, a deep level stays put while those edges move, so its depth changes by that edge's shift.", "The defect's levels aren't settled, since at a charge of +3 and +1 a run didn't finish or didn't settle.", "The study goes on without counting those runs of the defect, so none of the numbers below is settled. As the Fermi level rises through the gap, the defect's charge goes from +2 to +1, then 0, then −1, then −2, then −3. (+2/+1) lies 0.91 eV above the valence-band top and 4.51 eV below the conduction-band bottom. (+1/0) lies 1.37 eV above the valence-band top and 4.04 eV below the conduction-band bottom. (0/−1) lies 1.50 eV above the valence-band top and 3.92 eV below the conduction-band bottom. (−1/−2) isn't settled: it comes out 2.31 eV above the valence-band top and 3.11 eV below the conduction-band bottom, but would move towards the trapped hole's level by as much as that one is too deep. The crossing (−1/−3) doesn't depend on that, and lies 2.38 eV above the valence-band top. (−2/−3) lies 2.46 eV above the valence-band top and 2.96 eV below the conduction-band bottom: its hole traps itself on a single O (one with 4 Sr neighbours). That comes from the closed shell's own orbital, counted from the band edge, which avoids the self-interaction that spreads such a carrier. This level moves with that edge, so HSE06's shift is no part of its depth.", "At a charge of −3, it has 6 O at 2.29 to 2.58 Å, where Nb had 6 O at 1.88 to 2.17 Å, and one Sr atom has moved 1.3 Å towards the defect's site. At a charge of −1, it has 6 O at 2.26 to 2.56 Å, where Nb had 6 O at 1.88 to 2.17 Å, and lies 0.3 Å off the site, and 2 O atoms have moved 1.4 to 1.5 Å off their sites. At a charge of 0, with one unpaired electron and 44% of the atoms' spin on one O, it has 6 O at 2.27 to 2.48 Å, where Nb had 6 O at 1.88 to 2.17 Å, and lies 0.3 Å off the site, and one O atom has moved 1.8 Å off its site. At a charge of +1, it has 6 O at 2.25 to 2.63 Å, where Nb had 6 O at 1.88 to 2.17 Å, and lies 0.7 Å off the site, and one O atom has moved 1.2 Å away from the defect's site. At a charge of +2, with one unpaired electron and 77% of the atoms' spin on two O, it has 6 O at 2.31 to 2.53 Å, where Nb had 6 O at 1.88 to 2.17 Å, and lies 0.8 Å off the site, and one O atom has moved 1.3 Å away from the defect's site. At a charge of −2 the defect has the trapped hole. 76% of its orbital is on one O, with 9% on one Sr nearby. The O's 4 bonds to Sr, of 2.29 to 2.42 Å, change by between −0.01 and +0.17 Å.", "Formation energy, not settled: 1.93 eV with the Fermi level in mid-gap (1.51 eV at the valence-band top and −6.19 eV at the conduction-band bottom), under the conditions of growth that favour the defect most, with chemical potentials, counted from the elements at 0 K, of −4.92 eV for Sr and −9.09 eV for Nb, in equilibrium with O₂ gas at 1000 K and 1 bar and solid Sr₆Nb₂O₁₁ from Alexandria. Under the conditions that favour it least, it costs 5.48 eV more. Where the energy is below zero, the defect would form until it had moved the Fermi level.", "At a charge of −2 the defect can capture an electron from the conduction-band bottom, which frees 2.96 eV. Its luminescence isn't settled, since its levels aren't, so these numbers are only for information. The atoms then move, by 4.1 amu^½ Å in mass-weighted distance, and give 0.93 eV to phonons, so the emission peaks at 2.03 eV. Of that relaxation, 0.24 eV is the correction for the cell's size, mostly for the ions' polarisation beyond it. The motion and its forces are only those within the cell. By the forces that set off that motion, the phonons' mean energy is 46 meV, and so the Huang–Rhys factor is 20. That makes the band 0.49 eV wide at half its height in the cold, and 0.58 eV at 300 K. The two states' parabolas cross 1.1 eV up, which is the classical barrier to capture without light. Any error in HSE06's gap passes into these energies.", "At a charge of +3 and +1 at least one starting structure didn't settle, or rearranged the whole cell, and is left out.", "These further numbers aren't settled. A state at a charge of +3 isn't counted, since this method can't put a further, loosely held hole on the same footing as the trapped first one. If it is counted, then by r²SCAN's own states, at +3, +2, +1, 0, −1, −2 and −3, without the trapped one, (+3/+2) lies 0.27 eV above the valence-band top.", "This Sr has no valence electron left to give once the defect's charge is −3, so at −1 and +1 the further holes are on the host's atoms, some of which may have formed a new bond. Only the nearest neighbours are listed, so longer bonds may be left out.", "The remaining notes are on the crystal's structure and ground state.", "The crystal's relaxation began in space group P-1 with 30 atoms in the primitive cell, and ended within 0.03 Å of the higher symmetry of space group P6_3/m."]}, "run_times": {"this_property": ["Our DFT code, r²SCAN single point, 2 runs (30 atoms): 16 s (24 k-points) and 48 s (112 k-points) on 16 vCPUs (Intel Xeon).", "Our DFT code, HSE06 single point with band energies (30 atoms, 16 k-points, bands at 1 k-point): 4.0 min on 16 vCPUs (Intel Xeon).", "Our DFT code, r²SCAN single point with band energies (30 atoms, 50 k-points, bands at 4 k-points): 13 s on 16 vCPUs (Intel Xeon).", "Our DFT code, r²SCAN DFPT Γ-point phonons, permittivity and Born charges with their ground state (30 atoms, 24 k-points, 32-point k-mesh for the field's response in a reduced basis): 37 min on 16 vCPUs (Intel Xeon).", "pydefect, finite-size charge corrections, 33 runs: 2 to 8 s each on 4 vCPUs, summing to 93 s.", "Its runs, timed or not, include those on the perfect crystal, and any on an element, but not those behind its hull of competing phases."]}}